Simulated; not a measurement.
{"material": "amorphous Ni₅₉Ti₂₅Nb₉Zr₇", "nominal_atomic_percent": {"Nb": 9.0, "Ni": 59.0, "Ti": 25.0, "Zr": 7.0}, "how_its_cells_were_made": "The learned potential PET-MAD-S 1.6 cooled 6 melts of about 100 atoms (starting temperature 1800 to 2200 K) at 14 to 17 K/ps, with its pressure corrected to DFT's, to 45% of their starting temperature, and then to 300 K in a few ps. VASP, in r²SCAN at one k-point, without spin, then relaxed each glass's atoms and volume at 0 K. So fast a quench leaves more disorder than a real glass has, and the composition may really crystallise or unmix.", "cell": "Number 2 of 6. One cell's values scatter about the glass's.", "atoms_in_the_cell": {"Nb": 10, "Ni": 60, "Ti": 25, "Zr": 7}, "structure": {"method": "A learned potential's quench, relaxed in r²SCAN by VASP.", "cubic_cell_side_angstrom": 11.123, "positions_angstrom": {"Nb": [[3.93, 10.23, 4.65], [3.24, 3.29, 4.19], [7.92, 5.5, 9.24], [4.21, 7.68, 1.2], [1.82, 1.57, 0.01], [3.78, 2.67, 8.92], [1.32, 0.76, 8.05], [6.64, 8.15, 8.39], [7.15, 7.19, 2.2], [6.03, 0.91, 3.03]], "Ni": [[9.26, 4.09, 7.48], [1.65, 7.26, 1.74], [6.05, 6.17, 6.96], [4.43, 8.16, 9.68], [5.38, 9.77, 6.76], [1.1, 10.27, 10.3], [3.0, 0.98, 2.84], [3.28, 0.44, 9.47], [9.14, 8.43, 8.27], [10.87, 10.39, 1.45], [7.76, 5.38, 0.59], [10.43, 5.14, 9.54], [7.55, 10.62, 8.3], [10.88, 2.36, 6.7], [6.85, 9.57, 2.89], [4.62, 3.06, 6.47], [2.18, 8.06, 10.65], [1.4, 7.48, 6.75], [4.53, 10.19, 2.14], [8.85, 8.86, 1.5], [10.25, 1.69, 4.44], [5.93, 1.35, 9.72], [8.65, 1.98, 2.65], [3.5, 3.81, 0.16], [5.91, 3.81, 8.39], [4.82, 8.26, 3.59], [8.79, 7.82, 4.27], [5.74, 3.38, 4.33], [5.13, 10.34, 8.92], [4.6, 1.33, 4.98], [8.44, 9.47, 6.31], [3.55, 0.47, 7.0], [6.85, 1.79, 0.9], [7.37, 5.73, 4.58], [6.7, 10.91, 5.19], [7.63, 2.03, 4.72], [3.21, 5.31, 2.16], [4.79, 3.22, 2.07], [0.16, 9.57, 7.94], [2.56, 6.64, 8.7], [11.07, 8.2, 0.33], [9.3, 5.83, 3.06], [10.96, 6.36, 4.87], [2.29, 5.48, 5.1], [6.39, 7.21, 10.86], [10.79, 11.08, 6.08], [10.34, 3.63, 2.5], [1.9, 4.13, 9.25], [8.79, 7.52, 10.55], [0.35, 3.71, 0.27], [0.8, 10.28, 3.83], [8.21, 0.77, 10.21], [9.92, 0.49, 8.43], [5.4, 5.43, 1.27], [0.78, 3.53, 4.71], [3.66, 9.98, 11.04], [10.59, 1.1, 10.79], [2.19, 2.92, 6.81], [2.01, 3.16, 2.02], [1.92, 9.85, 6.1]], "Ti": [[10.78, 8.13, 2.8], [10.9, 2.82, 9.1], [9.69, 9.83, 10.18], [8.69, 1.1, 6.51], [4.03, 7.77, 6.64], [0.87, 5.27, 2.92], [8.01, 2.59, 8.79], [8.67, 0.2, 1.26], [6.6, 8.29, 5.23], [9.11, 3.12, 0.39], [7.02, 3.95, 6.29], [0.29, 1.41, 2.37], [7.29, 4.01, 2.62], [5.91, 1.16, 7.24], [9.46, 3.94, 4.88], [2.62, 9.31, 8.48], [2.09, 9.88, 1.7], [6.13, 3.62, 10.89], [4.4, 1.17, 0.63], [10.11, 5.97, 0.82], [0.12, 7.43, 9.14], [1.79, 5.67, 11.07], [3.66, 5.05, 7.01], [1.65, 1.11, 5.14], [10.81, 8.73, 5.68]], "Zr": [[9.05, 10.51, 3.93], [2.27, 7.83, 4.13], [0.61, 5.0, 7.07], [4.68, 5.73, 9.66], [6.38, 9.87, 11.12], [4.9, 5.81, 4.15], [8.85, 6.57, 6.61]]}}, "density": {"method": "The volume that VASP's r²SCAN gave after the learned potential's quench.", "known_error": "Against 31 measured amorphous metals it was 3% high on average, and its root-mean-square error in a change was 9%.", "g_per_cm3": 7.58}, "resistivity": {"method": "Calculated by the Kubo–Greenwood formula, in r²SCAN without spin, by our plane-wave PAW DFT code, at 500 eV on a shifted 3×3×3 mesh. The formula's delta function is broadened to a half-width of 0.1 eV at 1/e of its height. The conductivity is averaged over the axes. The structure is VASP's relaxed one, with no thermal motion, so the temperature enters only by the Fermi function. Spin–orbit coupling, localisation beyond the cell, and a real sample's impurities, voids and surfaces are left out.", "known_error": "It narrowly missed our bar on 93 measured amorphous metals with under 40% of Mn, Fe and Co. It was about 10% low on average, and the root-mean-square error of the logarithm was 26% (32% among films), against 53% for one constant. By a split made afterwards, the 71 that are based on transition metals give 21% against 28%, with 83% of clearly different pairs in the right order, where our bar is 85%. All ten that measure over 300 µΩ cm came out at 0.4 to 0.7 of that. Only one of the 93 held nitrogen, and none was a boride or phosphide of an early transition metal.", "cautions": ["Some of these results are doubtful; see the notes after them."], "at_300_k_microohm_cm": 199.0, "at_other_broadenings_microohm_cm": {"0.05 eV": 215.0, "0.2 eV": 187.0, "0.4 eV": 177.0}, "notes_on_the_results": {"cautions": ["In this cell, the program found no broadening at which the conductivity is level at 300 K.", "Among the checked alloys that were calculated at 100 to 200 µΩ cm, one constant did as well as this method (22%), so a small difference from another such alloy may not be real."]}}, "density_of_states": {"method": "Our sums over the same levels, in r²SCAN without spin, by our plane-wave PAW DFT code, each broadened by exp(−x²/s²) with s = 0.15 eV, and counting both spins.", "known_error": "It wasn't checked against measurements. A measured Sommerfeld coefficient is larger than the bare one, by the electrons' coupling to vibrations and spins.", "at_the_fermi_level_per_ev_and_atom": 0.78}, "run_times": ["r²SCAN ground state and Kubo–Greenwood sums in our DFT code (102 atoms): 311 s on 16 vCPUs (AMD EPYC)."]}